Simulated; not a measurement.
{"formula": "Sc2O3", "space_group": "Ia-3", "property": "a dopant's or impurity's charge states, levels and formation energy", "of": {"defect": "Y on Sc's site", "site": ["Sc", "24d", 0.2859, 0, 0.25]}, "series": ["Guests on Sc's site in Sc2O3 (Ia-3)", "Y on Sc's site in different crystals"], "results": {"r²SCAN": {"method": {"name": "r²SCAN supercell at one k-point, searched from several starting structures in PBEsol, corrected for its size, and set against HSE06's band edges, with the energies of the states that are stable or nearly so from a larger supercell of 160 atoms", "program": "VASP 6.6.1 for the supercells and the alignment of the band edges, and our DFT code for the host's permittivities, gap in HSE06 and competing phases, with our own scripts for the search, the relaxations and the size correction", "known_error": "As it's run here, against 16 measured levels of s and p elements on a site (12 in Si or Ge), this method was 0.09 eV off on average, or 7% of the gap (34% at worst), where guessing mid-gap is 31% off. That passed our mark. It gave no value for 2 more. The tests of the method as it's run here weren't blind: the calculation, and our rules for which values count, were refined after results on those cases had been seen, though nothing was fitted to them. Formation energies were checked only for 8 interstitial 3d metals in Si, and were 0.43 eV (16%) from measured ones on average, and mostly too low.", "formation_energies": "They are VASP's, all raised by 0.03 eV, which is our DFT code's difference from it on single points at a charge of 0, each with its own elements. That is because VASP's PAW files here are lighter."}, "values": {"host_band_gap_in_HSE06_eV": 5.69, "stable_charges": [0], "transition_levels": [], "formation_energy_with_fermi_level_at_valence_band_top_eV": {"0": 0.38}, "formation_energy_with_fermi_level_in_mid_gap_eV": 0.38, "growth_for_these_energies": {"favours_the_defect": "most", "chemical_potentials_from_elements_at_0_K_eV": {"Y": -0.06, "Sc": -0.01}, "in_equilibrium_with": ["solid Y₃ScO₆ (structure by analogy)"]}}, "bader_charges": {"method": "Bader's partition of r²SCAN's density in our DFT code, on VASP's structures and spins, in units of e. They are usually much smaller than formal charges.", "by_the_cell's_charge": {"0": {"guest": 2.19, "atom_that_it_replaces": 2.09, "nearest_neighbours": [{"element": "O", "count": 6, "mean_charge": -1.41, "in_the_perfect_crystal": -1.4}]}}}, "second_code": {"method": "Our DFT code repeated the stable states in r²SCAN as single points on VASP's structures and spins, with its own PAW files and its own energies of the elements. It then searched each for a lower electronic state, with the spin free and the atoms held. The structures, the band edges, any change in a larger supercell and any hydrogen-like estimate are taken from the first calculation, so those aren't checked. For a localised carrier only the closed shell at its structure was repeated, since its energy is taken from that.", "formation_energy_from_the_elements_in_mid_gap": {"VASP_eV": 0.3, "dft_eV": 0.33, "difference_as_percent": 10.4}, "search_by_charge": {"0": "It found no state more than 0.05 eV lower."}}}, "HSE06": {"method": {"name": "HSE06 supercell at one k-point, with the atoms relaxed from where r²SCAN left them after a search in PBEsol, and corrected for its size, with r²SCAN's changes of energy in a larger supercell of 160 atoms", "program": "Our DFT code, after the semilocal runs in VASP 6.6.1, with our own scripts for the search, the relaxations and the size correction", "known_error": "As it's run here, against 18 measured levels of s and p elements on a site (13 in Si or Ge), this method was 0.08 eV off on average, or 9% of the gap (36% at worst), and mostly too high, where guessing mid-gap is 32% off. That passed our mark. The tests of the method as it's run here weren't blind: the calculation, and our rules for which values count, were refined after results on those cases had been seen, though nothing was fitted to them."}, "values": {"host_band_gap_eV": 5.71, "stable_charges": [0], "further_charges_may_be_stable": true, "transition_levels": []}}, "DD-RSH-CAM": {"method": {"name": "DD-RSH-CAM supercell at one k-point, with the atoms relaxed from where r²SCAN left them after a search in PBEsol, and corrected for its size, with r²SCAN's changes of energy in a larger supercell of 160 atoms", "program": "Our DFT code, after the semilocal runs in VASP 6.6.1, with our own scripts for the search, the relaxations and the size correction", "known_error": "As it's run here, against 16 measured levels of s and p elements on a site (13 in Si or Ge), this method was 0.10 eV off on average, or 10% of the gap (42% at worst), and mostly too high, where guessing mid-gap is 31% off. That passed our mark. It gave no value for 2 more. The tests of the method as it's run here weren't blind: the calculation, and our rules for which values count, were refined after results on those cases had been seen, though nothing was fitted to them."}, "values": {"host_band_gap_eV": 7.28, "stable_charges": null, "transition_levels": [{"charges": "+1/0", "above_valence_band_eV": null, "below_conduction_band_eV": null}]}}}, "agreement": "The functionals r²SCAN and HSE06 agree that this defect stays neutral, with no donor or acceptor level. Further charges may be stable in HSE06. The defect has no settled list of charges in DD-RSH-CAM. No level has a value in two of them. Levels that aren't settled in DD-RSH-CAM are left out of this comparison, and may differ more. These results aren't independent: the hybrids start from r²SCAN's structures and spins, or from each other's, and try no other charge, and r²SCAN takes HSE06's band edges.", "formation_energy_from_the_elements_in_mid_gap": {"about": "The guest comes from its element at 0 K, and any atom that it replaces returns to its own, so no compound limits their chemical potentials. The Fermi level is in the middle of HSE06's gap, and each method has its own lowest charge there. The elements have r²SCAN's structures and magnetic orders in each method, but for weak moments and moves worth under 0.05 eV, and any change that r²SCAN found in a larger supercell is added in each. Unless it's noted otherwise, the r²SCAN and rev-vdW-DF2 values are VASP's, shifted by our DFT code's difference from it on single points in r²SCAN. The HSE06 value comes from the same code and supercells as its levels, with no dispersion forces. The rev-vdW-DF2 value comes from single points in VASP on r²SCAN's structures and spins, at each charge within 0.5 eV of the lowest in r²SCAN. HSE06's and rev-vdW-DF2's formation energies haven't been checked against measurements. HSE06's value rests on elemental Sc and Y, and a hybrid is poorly suited to a metal with partly filled d bands.", "r²SCAN": {"program": "VASP, shifted towards our DFT code", "charge": 0, "energy_eV": 0.33}, "HSE06": {"program": "our DFT code", "charge": 0, "energy_eV": 0.38, "by_charge_with_fermi_level_at_valence_band_top_eV": {"0": 0.38}}, "rev-vdW-DF2": {"program": "VASP, shifted towards our DFT code", "charge": 0, "energy_eV": 0.3}, "agreement": {"on_the_sign": "they agree", "spread_eV": 0.08, "spread_as_percent_of_the_mean_size": 24}}, "explaining_quantities": {"about": "These are for the first supercell, and the charges that came out stable, except those whose energy is only an estimate. Each functional relaxes from the last one's structure, and stops once it's predicted to gain under 8 meV more (16 in r²SCAN, after its first step), so distances may be a few hundredths of an Å off its own minimum, or still the last one's. One k-point can split bonds that should be equal, by as much as 6% for a soft centre in a narrow gap, and so a splitting of that size doesn't show a real distortion. A guest's move off its site may be false too. Orbitals are Kohn–Sham ones at the supercell's one k-point, which misses the band edges, and count from that functional's own valence-band top with no correction for the cell's charge, so they aren't transition levels. The nearest atoms needn't all be bonded.", "host_band_edges_on_r²SCAN's_structure_with_the_mean_potentials_aligned": {"r²SCAN": {"valence_band_top_eV": 0.0, "conduction_band_bottom_eV": 4.45}, "HSE06": {"valence_band_top_eV": -0.68, "conduction_band_bottom_eV": 5.02}}, "host_static_permittivity_in_r²SCAN_principal_values": [15.6, 15.6, 15.6], "r²SCAN": {"moments_and_shares": "within VASP's atomic spheres", "nearest_atoms_of_the_replaced_atom_Å": {"O": [2.08, 2.08, 2.12, 2.12, 2.17, 2.17]}, "by_charge": {"+1": {"is_settled": false, "nearest_atoms_Å": {"O": [2.14, 2.17, 2.21, 2.21, 2.25, 2.37]}, "guest_off_its_site_Å": 0.03, "largest_move_of_a_host_atom_Å": 0.2, "percent_of_the_trapped_carrier_on_the_guest": 5}, "0": {"no_atom_moved_in_this_functional": true, "nearest_atoms_Å": {"O": [2.17, 2.17, 2.22, 2.22, 2.27, 2.26]}, "guest_off_its_site_Å": 0.03, "largest_move_of_a_host_atom_Å": 0.12, "the_cell's_moment_μB": 0, "highest_filled_orbital": {"eV": -0.06, "percent_on_the_guest": 1}, "lowest_empty_orbital": {"eV": 4.69, "percent_on_the_guest": 2}}}}, "HSE06": {"moments_and_shares": "Hirshfeld's and Voronoi's, in our DFT code", "nearest_atoms_of_the_replaced_atom_Å": {"O": [2.08, 2.08, 2.12, 2.12, 2.16, 2.16]}, "by_charge": {"+2": {"is_settled": false, "nearest_atoms_Å": {"O": [2.16, 2.16, 2.19, 2.19, 2.19, 2.19]}, "guest_off_its_site_Å": 0.18, "largest_move_of_a_host_atom_Å": 0.77, "the_cell's_moment_μB": 0, "highest_filled_orbital": {"eV": -0.08, "percent_on_the_guest": 0}, "lowest_empty_orbital": {"eV": 4.92, "percent_on_the_guest": 0}}, "0": {"no_atom_moved_in_this_functional": true, "nearest_atoms_Å": {"O": [2.17, 2.17, 2.22, 2.22, 2.25, 2.25]}, "guest_off_its_site_Å": 0.03, "largest_move_of_a_host_atom_Å": 0.12, "the_cell's_moment_μB": 0, "highest_filled_orbital": {"eV": -0.08, "percent_on_the_guest": 0}, "lowest_empty_orbital": {"eV": 5.96, "percent_on_the_guest": 1}}}}, "DD-RSH-CAM": {"moments_and_shares": "Hirshfeld's and Voronoi's, in our DFT code", "nearest_atoms_of_the_replaced_atom_Å": {"O": [2.08, 2.08, 2.12, 2.12, 2.15, 2.15]}, "by_charge": {"+2": {"is_settled": false, "nearest_atoms_Å": {"O": [2.15, 2.15, 2.19, 2.19, 2.19, 2.19]}, "guest_off_its_site_Å": 0.17, "largest_move_of_a_host_atom_Å": 0.8, "the_cell's_moment_μB": 0, "highest_filled_orbital": {"eV": -0.1, "percent_on_the_guest": 0}, "lowest_empty_orbital": {"eV": 6.59, "percent_on_the_guest": 1}}, "+1": {"is_settled": false, "nearest_atoms_Å": {"O": [2.16, 2.17, 2.21, 2.22, 2.25, 2.3]}, "guest_off_its_site_Å": 0.02, "largest_move_of_a_host_atom_Å": 0.24, "the_cell's_moment_μB": 1, "moment_on_the_guest_μB": 0.0, "highest_filled_orbital": {"eV": -0.05, "percent_on_the_guest": 0}, "lowest_empty_orbital": {"eV": 3.53, "percent_on_the_guest": 1}}, "0": {"is_settled": false, "nearest_atoms_Å": {"O": [2.18, 2.18, 2.22, 2.22, 2.25, 2.25]}, "guest_off_its_site_Å": 0.03, "largest_move_of_a_host_atom_Å": 0.12, "the_cell's_moment_μB": 0, "highest_filled_orbital": {"eV": -0.08, "percent_on_the_guest": 0}, "lowest_empty_orbital": {"eV": 7.52, "percent_on_the_guest": 2}}}}}, "structure": {"host": {"relaxed_in": "r²SCAN", "relaxed_by": "our DFT code", "cell": {"a": 9.834}, "sites": [["Sc", "8a", 0, 0, 0], ["Sc", "24d", 0.2859, 0, 0.25], ["O", "48e", 0.0955, 0.1415, 0.6312]], "starting_structure": "a measured one from the Crystallography Open Database"}, "defect_in_r²SCAN": {"supercell_vectors_Å": [[0.0, 0.0, -9.834], [0.0, 9.834, 0.0], [9.834, 0.0, 0.0]], "the_16_nearest_atoms_from_the_guest_by_charge_Å": {"+1, not settled": [["O", -1.55, 1.0, 1.09], ["O", -1.53, -1.01, -1.15], ["O", 0.8, -1.32, 1.58], ["O", 0.8, 1.3, -1.6], ["O", 1.21, 1.47, 1.2], ["O", 1.29, -1.56, -1.23], ["Sc", 2.16, 0.04, 2.48], ["Sc", -0.34, 2.15, 2.47], ["Sc", 2.15, -2.46, 0.45], ["Sc", 2.14, 2.49, -0.36], ["Sc", 2.17, 0.03, -2.53], ["Sc", -0.37, -2.16, -2.54], ["O", 3.43, -0.91, 1.07], ["O", 3.42, 0.97, -1.08], ["Sc", -2.81, 0.03, 2.46], ["Sc", -0.34, -2.82, 2.46]], "0": [["O", -1.56, -1.0, -1.13], ["O", -1.56, 1.0, 1.13], ["O", 0.81, -1.33, 1.59], ["O", 0.81, 1.33, -1.59], ["O", 1.22, -1.46, -1.22], ["O", 1.22, 1.46, 1.22], ["Sc", 2.16, -0.01, -2.48], ["Sc", 2.16, 0.02, 2.48], ["Sc", 2.16, -2.47, 0.35], ["Sc", -0.33, -2.14, -2.49], ["Sc", -0.33, 2.14, 2.49], ["Sc", 2.16, 2.48, -0.35], ["O", 3.43, 0.93, -1.06], ["O", 3.43, -0.93, 1.06], ["Sc", -2.81, -0.02, -2.48], ["Sc", -2.81, 0.02, 2.48]]}}}, "notes": {"on all the methods": ["Charges from +2 to −2 were calculated, in a supercell of 80 atoms whose images lie 9.8 Å apart. There, at one mean-value k-point, away from Γ, VASP relaxed 61 defect structures with PBEsol, and then, with r²SCAN, the best at each charge that the defect held. A relaxation stops, often at its first step in the second functional, once it is predicted to gain under 4 meV more in the first or 8 meV in the second (16 after its first step), and that gain is counted. One that runs out of steps may have up to 50 meV left. The size correction (after Kumagai and Oba) uses a static permittivity of 15.6. Of the structures in PBEsol, 16 began from random distortions on the reported site, at charges of +2 and 0, and twelve of these came to no usable end. Where PBEsol left other forms near the best there, the lowest few were relaxed in r²SCAN too. That stage found no clearly lower state that is counted. Each of two sites of Sc had its own search through the charges. The numbers here are for the site Sc2, on which the defect costs least in r²SCAN, to within 0.1 eV, in mid-gap.", "The levels on the other site are only for information, and are from r²SCAN's energies in the first supercell, counted from HSE06's valence-band top. On Sc1 it costs as much in mid-gap, and has (+1/0) at 0.49 eV.", "An electron that might trap itself beside it wasn't sought.", "Only the nearest neighbours are listed, so longer bonds may be left out.", "An element's sites are numbered in the order in which the structure lists them.", "Every value leaves out spin–orbit coupling, which in r²SCAN hardly changes the host's gap.", "The host was relaxed with its symmetry kept. On a coarser k-mesh that both codes took, VASP's gap with the supercell's PAW files differs from our DFT code's in HSE06 by −0.010 eV (−0.2%), and in DD-RSH-CAM by +0.015 eV (+0.2%).", "DD-RSH-CAM's share of exact exchange comes from the electronic permittivity in r²SCAN, and wasn't made self-consistent. Fitted to the screening in the random-phase approximation on r²SCAN's bands, its inverse range is 1.45 Å⁻¹.", "The search can still miss a lower structure. In 91 settled defects of a random sample, twelve further random starting structures at each charge that they held lowered the least energy at some Fermi level by over 0.1 eV in 11, in r²SCAN's first supercell. The median of those falls was 0.4 eV (17% of the gap), and the largest 1.9 eV. Counting unstable charges too, 27 of 424 states fell by over 0.1 eV. This record's values include no such further random structures.", "To scale any error here, 0.1 eV is 1.8% of this crystal's gap in HSE06. The tests and other runs of ours that the methods' notes cite mostly used earlier builds of the programs."], "on r²SCAN": ["Aligned by the mean electrostatic potential, HSE06's valence-band top lies 0.68 eV below r²SCAN's, and its conduction-band bottom 0.57 eV above r²SCAN's, whose gap is 4.45 eV with the supercell's settings. Unless it is said below, a deep level stays put while those edges move, so its depth changes by that edge's shift.", "With r²SCAN, VASP also relaxed the states that are stable or nearly so in a larger supercell, of 160 atoms whose images lie 13.9 Å apart, and corrected them likewise. That changed their energies by +0.04 eV at +2, −0.01 eV at +1 with the hole trapped and 0.00 eV at 0. The results include those changes, while the structures and the relaxation that follows a capture are the first cell's. Any other charge takes the change of the nearest one that was repeated without a trapped carrier. Counting from the valence-band top, the first cell alone gave (+1/0) at 0.49 eV. Not all of that is settled.", "At a charge of 0, it has 6 O at 2.17 to 2.27 Å, where Sc had 6 O at 2.08 to 2.16 Å. At a charge of +1 the defect has the localised hole. It is shared by two O, which close from 2.79 to 2.49 Å and hold 41% and 32% of its orbital.", "At a charge of +2 it or the atoms near it can rearrange, but the best such structure that was found misses being stable by 0.16 eV where it comes nearest: it has 6 O at 2.16 to 2.21 Å, where Sc had 6 O at 2.08 to 2.16 Å, and 2 O atoms have moved 0.8 Å off their sites, and two O have formed a bond of 1.51 Å.", "The following capture's numbers are only for information, and aren't settled, since the energy of one of its two charges isn't. At a charge of +1 the defect can capture an electron from the conduction-band bottom, which frees 5.20 eV. The atoms then move, by 1.7 amu^½ Å in mass-weighted distance, and give 1.05 eV to phonons, so the emission peaks at 4.14 eV. Of that relaxation, 0.29 eV is the correction for the cell's size, mostly for the ions' polarisation beyond it. The motion and its forces are only those within the cell. By the forces that set off that motion, the phonons' mean energy is 59 meV, and so the Huang–Rhys factor is 18. That makes the band 0.59 eV wide at half its height in the cold, and 0.65 eV at 300 K. The two states' parabolas cross 4.1 eV up, which is the classical barrier to capture without light. Any error in HSE06's gap passes into these energies.", "A hole traps itself beside it by 0.50 eV, and in the perfect crystal by 0.43 eV, so the defect hardly binds it, and the energy and levels at a charge of +1 aren't counted.", "These numbers aren't settled, and are only for information. With the Fermi level at the valence-band top, the formation energy came out at 0.04 eV at a charge of +2 and −0.12 eV at +1. A localised carrier's energy is from an orbital of the distorted cell without it, and moves with its band edge from r²SCAN to HSE06. Counted from the valence-band top, the runs put the level (+1/0) at 0.50 eV.", "O₂ is taken as no richer than at 1000 K and 1 bar, and all else is at 0 K.", "HSE06 often makes so wide a gap too narrow, by a few tenths of an eV or, in the widest, by over 2 eV, so levels may lie further from one edge or both than is given, and one just inside the true gap may be missed. The edges' error also passes into the formation energies of charged states, and of those with a shallow or localised carrier.", "The chemical potentials rest on energies at 0 K in r²SCAN, by our DFT code, of the elements, the host and any competing phases, each relaxed within its symmetry and searched for lower magnetic states in small cells. Those phases were picked from lists of known and predicted crystals by earlier calculations and learned potentials' estimates, so one may have been missed. Unmeasured cells that seem to be only the host with a little of the guest weren't counted.", "The formation energy depends only on the difference between the two chemical potentials, and other pairs may give the same.", "The potentials depend on a compound of which our lists have no measured structure. If it isn't really so stable, the defect would usually cost less."], "on HSE06": ["Our DFT code then relaxed the perfect cell and three of the defect's structures in HSE06, on the same lattice. The perfect cell's atoms moved by up to 0.01 Å, which gained 0.02 eV, and the defect's structures were given the same moves beforehand. The valence-band top and the gap of 5.71 eV are HSE06's by our DFT code for the crystal's own cell, whose atoms were relaxed likewise, but on a k-mesh and with its symmetry kept. That widened the gap by 0.02 eV.", "The study in r²SCAN has these doubts. A hole traps itself beside it by 0.50 eV, and in the perfect crystal by 0.43 eV, so the defect hardly binds it, and the energy and levels at a charge of +1 aren't counted. The hybrid started only from its structures, so a level beside a charge of +1 isn't settled here either.", "At a charge of +2, some of the holes are in a bond between the host's own O atoms. In HSE06 the lowest such bond that we found in the perfect crystal, calculated likewise, has its own level (+2/0) 0.59 eV above the valence-band top. The defect's state in HSE06 lies 0.46 eV higher than it would with such holes in such bonds far away, so they are taken as the host's, and that method counts no charge from +2 up. Whether a charge more positive than 0 is stable isn't known.", "At each structure's end our DFT code searched for a lower electronic state, with the net spin free. The atoms were held in that search, so it can miss a state that is lower only once they have moved. For the states that count it found none more than 0.03 eV lower.", "With r²SCAN, VASP also relaxed the states that are stable or nearly so in a larger supercell, of 160 atoms whose images lie 13.9 Å apart, and corrected them likewise. That changed their energies by +0.04 eV at +2, −0.01 eV at +1 and 0.00 eV at 0. HSE06 wasn't run in that cell, and its energies at those charges are given the same changes. Any other charge takes the change of the nearest one that was repeated without a trapped carrier. Where its own hole is spread and not trapped, that state takes the change of the one without it.", "As the Fermi level rises through the gap, the defect's charge seems to go from +2 to 0. (+2/0) isn't settled, and came out 0.36 eV above the valence-band top and 5.35 eV below the conduction-band bottom. It takes more than one electron at once, but there the charge +1 lies 0.08 eV higher, so near that a negative U isn't shown. No negative state was found to be stable in the gap.", "Counting from the valence-band top, the study from r²SCAN's energies, in HSE06's gap of 5.69 eV on r²SCAN's structure, has (+1/0) at 0.50 eV. That study's energy at a charge of +1 isn't plain r²SCAN's, whose self-interaction tends to spread a carrier. The trapped hole's energy is taken from its orbital, as calculated in the same structure without that carrier. Not all of that study's levels are settled.", "At a charge of 0, it has 6 O at 2.17 to 2.25 Å, where Sc had 6 O at 2.09 to 2.15 Å. At a charge of +2, it has 6 O at 2.16 to 2.19 Å, where Sc had 6 O at 2.09 to 2.15 Å, and 2 O atoms have moved 0.8 Å off their sites, and two O have formed a bond of 1.49 Å.", "The defect's own relaxation in HSE06 gained 0.05 eV at +2, 0.03 eV at +1 and 0.00 eV at 0. With self-interaction taken out, the study in r²SCAN traps a hole 0.50 eV from the valence-band top, at a charge of +1. Methods can differ by half an eV or more on such a carrier, even on one structure.", "The following capture's numbers are only for information, and aren't settled, since one of its two states isn't counted as stable. At a charge of +2 the defect can capture an electron from the conduction-band bottom, which frees 5.28 eV. The atoms then move, by 6.3 amu^½ Å in mass-weighted distance, and give 4.36 eV to phonons, so the emission peaks at 0.92 eV. Of that relaxation, 0.32 eV is the correction for the cell's size, mostly for the ions' polarisation beyond it. The motion and its forces are only those within the cell. By the forces that set off that motion, the phonons' mean energy is 61 meV, and so the Huang–Rhys factor is 72. That makes the band 1.21 eV wide at half its height in the cold, and 1.33 eV at 300 K. The two states' parabolas cross 0.05 eV up, which is the classical barrier to capture without light. Any error in HSE06's gap passes into these energies. This capture is at the level (+2/+1), 0.44 eV above the valence-band top and 5.28 eV below the conduction-band bottom. That isn't among the levels above, since the state at a charge of +1 misses being stable by 0.08 eV where it comes nearest. In that state, with one unpaired electron and 84% of the atoms' spin on two O, it has 6 O at 2.15 to 2.38 Å, where Sc had 6 O at 2.09 to 2.15 Å.", "HSE06 often makes so wide a gap too narrow, by a few tenths of an eV or, in the widest, by over 2 eV, so levels may lie further from one edge or both than is given, and one just inside the true gap may be missed.", "This Y has no valence electron left to give once the defect's charge is 0, so at +2 the further holes are on the host's atoms."], "on DD-RSH-CAM": ["Our DFT code then relaxed the perfect cell and three of the defect's structures in DD-RSH-CAM, on the same lattice. The perfect cell's atoms moved by up to 0.02 Å, which gained 0.06 eV, and the defect's structures were given the same moves beforehand. The valence-band top and the gap of 7.28 eV are DD-RSH-CAM's by our DFT code for the crystal's own cell, whose atoms were relaxed likewise, but on a k-mesh and with its symmetry kept. That widened the gap by 0.05 eV. DD-RSH-CAM's share of exact exchange falls from 100% at short range to 24% at long range, which is the inverse of the crystal's electronic permittivity, and is half way between at 0.3 Å.", "The study in r²SCAN has these doubts. A hole traps itself beside it by 0.50 eV, and in the perfect crystal by 0.43 eV, so the defect hardly binds it, and the energy and levels at a charge of +1 aren't counted. The hybrid started only from its structures, so a level beside a charge of +1 isn't settled here either.", "At a charge of +2, some of the holes are in a bond between the host's own O atoms. In DD-RSH-CAM the lowest such bond that we found in the perfect crystal, calculated likewise, has its own level (+2/0) 1.42 eV above the valence-band top. The defect's state in DD-RSH-CAM lies 0.47 eV higher than it would with such holes in such bonds far away, so they are taken as the host's, and that method counts no charge from +2 up. Whether a charge more positive than +1 is stable isn't known.", "At each structure's end our DFT code searched for a lower electronic state, with the net spin free. The atoms were held in that search, so it can miss a state that is lower only once they have moved. For the states that count it found none more than 0.03 eV lower.", "With r²SCAN, VASP also relaxed the states that are stable or nearly so in a larger supercell, of 160 atoms whose images lie 13.9 Å apart, and corrected them likewise. That changed their energies by +0.04 eV at +2, −0.01 eV at +1 and 0.00 eV at 0. DD-RSH-CAM wasn't run in that cell, and its energies at those charges are given the same changes. Any other charge takes the change of the nearest one that was repeated without a trapped carrier. Where its own hole is spread and not trapped, that state takes the change of the one without it.", "As the Fermi level rises through the gap, the defect's charge seems to go from +2 to +1, then 0. (+2/+1) isn't settled, and came out 1.13 eV above the valence-band top and 6.15 eV below the conduction-band bottom. (+1/0) isn't settled, and came out 1.24 eV above the valence-band top and 6.04 eV below the conduction-band bottom. No negative state was found to be stable in the gap.", "Counting from the valence-band top, the study from r²SCAN's energies, in HSE06's gap of 5.7 eV, has (+1/0) at 0.50 eV. That puts (+1/0) 5.20 eV below HSE06's conduction-band bottom. That study's energy at a charge of +1 isn't plain r²SCAN's, whose self-interaction tends to spread a carrier. The trapped hole's energy is taken from its orbital, as calculated in the same structure without that carrier. Not all of that study's levels are settled.", "At a charge of 0, it has 6 O at 2.18 to 2.25 Å, where Sc had 6 O at 2.09 to 2.14 Å. At a charge of +1, with one unpaired electron and 77% of the atoms' spin on one O, it has 6 O at 2.16 to 2.30 Å, where Sc had 6 O at 2.09 to 2.14 Å. At a charge of +2, it has 6 O at 2.15 to 2.19 Å, where Sc had 6 O at 2.09 to 2.14 Å, and 2 O atoms have moved 0.8 Å off their sites, and two O have formed a bond of 1.45 Å.", "The defect's own relaxation in DD-RSH-CAM gained 0.10 eV at +2, 0.15 eV at +1 and 0.00 eV at 0. With self-interaction taken out, the study in r²SCAN traps a hole 0.50 eV from the valence-band top, at a charge of +1. Methods can differ by half an eV or more on such a carrier, even on one structure.", "The following capture's numbers are only for information, and aren't settled, since its level isn't. At a charge of +1 the defect can capture an electron from the conduction-band bottom, which frees 6.04 eV. The atoms then move, by 2.2 amu^½ Å in mass-weighted distance, and give 1.52 eV to phonons, so the emission peaks at 4.52 eV. Of that relaxation, 0.23 eV is the correction for the cell's size, mostly for the ions' polarisation beyond it. The motion and its forces are only those within the cell. By the forces that set off that motion, the phonons' mean energy is 58 meV, and so the Huang–Rhys factor is 26. That makes the band 0.70 eV wide at half its height in the cold, and 0.78 eV at 300 K. The two states' parabolas cross 3.3 eV up, which is the classical barrier to capture without light. Any error in DD-RSH-CAM's gap passes into these energies.", "In our tests on oxides of Zn, Cd or main-group metals, DD-RSH-CAM's gap was usually wider than the measured one, in nine of them by 0.7 eV on average. So this gap may be too wide, and levels may lie nearer one edge or both than is given.", "The search can miss holes that are trapped on separate anions, and the hybrid was given a further start for them only where its notes say so, on one choice of atoms. So a state with several holes may lie lower than any here, by some tenths of an eV or more, which would move or add levels on the valence band's side.", "This Y has no valence electron left to give once the defect's charge is 0, so at +2 the further holes are on the host's atoms."]}, "run_times": ["HSE06 single point, with a search for lower states, in our DFT code, 2 runs (80 atoms): 520 to 565 s each on 8 vCPUs (AMD EPYC).", "HSE06 relaxation, with a search for lower states, in our DFT code, 4 runs (80 atoms): 392 to 1,343 s each on 8 vCPUs (AMD EPYC).", "HSE06 band edges of the host in our DFT code (40 atoms): 44 s on 16 vCPUs (AMD EPYC).", "HSE06 relaxation of the host's own cell in our DFT code (40 atoms): 368 s on 8 vCPUs (Intel Xeon).", "HSE06 band edges of the host in our DFT code (40 atoms): 79 s on 8 vCPUs (AMD EPYC).", "DD-RSH-CAM single point, with a search for lower states, in our DFT code, 2 runs (80 atoms): 571 to 839 s each on 8 vCPUs (AMD EPYC).", "DD-RSH-CAM relaxation, with a search for lower states, in our DFT code, 4 runs (80 atoms): 539 to 5,626 s each on 8 vCPUs (AMD EPYC, Intel Xeon).", "DD-RSH-CAM band edges of the host in our DFT code, 2 runs (40 atoms): 67 to 193 s each on 16 vCPUs (AMD EPYC, Intel Xeon).", "DD-RSH-CAM relaxation of the host's own cell in our DFT code (40 atoms): 847 s on 8 vCPUs (Intel Xeon).", "HSE06 single point of a reference in our DFT code, 2 runs (2 atoms): 32 to 34 s each on 8 vCPUs (AMD EPYC).", "r²SCAN single point, with a search for lower states, in our DFT code, 3 runs (80 atoms): 49 to 111 s each on 8 vCPUs (AMD EPYC, Intel Xeon).", "r²SCAN single point of a reference in our DFT code, 2 runs (2 atoms): 11 s each on 8 vCPUs (AMD EPYC, Intel Xeon)."]}